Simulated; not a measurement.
{"formula": "Sr2GaTaO6", "space_group": "Fm-3m", "property": "electronic permittivity and Born charges", "method": {"name": "HSE06 perturbation theory, with the ions held, on the structure from r²SCAN", "program": "dft", "known_error": "In our tests of HSE06 on 19 crystals without moments, the electronic permittivity was typically 2% from the measured one, and at worst 35% too low."}, "notes": ["The indices and the reflectance, at normal incidence, hold well below the gap and above the vibrations, and the polarisability is by Clausius and Mossotti's relation.", "Tensors have x along a and y in the plane of a and b, and a Born tensor is that of the atom at its site's listed position, with a row for each direction of the field.", "The values leave out spin–orbit coupling.", "The remaining notes are on the crystal's structure and ground state.", "A measured crystal that otherwise matches it is reported with a distortion to a lower symmetry, which the calculated one lacks.", "In a wide-gap oxide of Ti, V, Nb, Ta, Mo or W, the gap in r²SCAN is typically 0 to 15% below the measured edge of absorption, by our tests.", "With spin–orbit coupling a gap in r²SCAN is usually too narrow, so it needn't be nearer the real one than the gap without."], "caution": "Some of these results are doubtful; see the notes after them.", "structure": {"cell": {"a": 7.892}, "sites": [["Sr", "8c", 0.25, 0.25, 0.25], ["Ga", "4a", 0, 0, 0], ["Ta", "4b", 0.5, 0.5, 0.5], ["O", "24e", 0.2498, 0, 0]], "relaxed_in": "r²SCAN", "starting_structure": "a calculated one from the Open Quantum Materials Database"}, "values": {"electronic_permittivity": 3.97, "refractive_index": 1.99, "principal_refractive_indices": [1.994, 1.994, 1.994], "birefringence": 0.0, "reflectance_below_the_gap": 0.11, "electronic_polarisability_Å3_per_formula_unit": 14.6, "electronic_permittivity_tensor": [[3.97, 0, 0], [0, 3.97, 0], [0, 0, 3.97]], "born_charges_e": [{"site": "Sr", "mean": 2.57}, {"site": "Ga", "mean": 4.11}, {"site": "Ta", "mean": 6.32}, {"site": "O", "mean": -2.59, "tensor": [[-4.03, 0, 0], [0, -1.87, 0], [0, 0, -1.87]]}]}, "ground_state": {"method": "r²SCAN", "program": "dft", "energy_above_hull_meV_per_atom": 0, "magnetic_order": "none"}, "notes_on_the_results": {"notes": ["The structure's stability wasn't tested in HSE06. In r²SCAN a vibration at Γ is imaginary, at 95i cm⁻¹."]}, "run_times": {"this_property": ["HSE06 single point (10 atoms, 3×3×3 k-mesh): 5 s on 16 vCPUs (AMD EPYC).", "HSE06 DFPT permittivity and Born charges with their ground state (10 atoms, 3×3×3 k-mesh, further k-points of its own for the field's response): 21 s on 16 vCPUs (Intel Xeon).", "Together these used 6.9 vCPU-minutes."]}}